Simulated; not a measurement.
{"formula": "BiSF", "space_group": "Pnma", "property": "refractive index and optical absorption", "method": {"name": "r²SCAN+rVV10 by independent particles, moved to HSE06's gap, without excitons, local fields, phonons or spin–orbit coupling", "program": "dft", "known_error": "In our tests on 54 crystals with direct gaps over 1.2 eV, it missed the refractive index measured below the gap by 3% on average, while Abbe numbers were about a quarter too high, and absorption near the edge was often only half the measured."}, "notes": ["Local fields would lower the index and the absorption most for light polarised perpendicular to its layers. In our tests on four layered semiconductors, that index less the one within the layers was 0.2 to 0.6 too high, so a large birefringence may be half the real one, and a small one many times too small or of the wrong sign. If p, d or f levels of Bi form a band edge, spin–orbit coupling mixes them, which can brighten a weak or forbidden transition, though not one that parity forbids, and can shrink the spread between polarisations.", "The onsets share the error of HSE06's gap. In our tests on 56 compounds of Tl, Pb or Bi, HSE06 without spin–orbit coupling missed the measured gap by 0.5 eV on average, and was usually too wide.", "Coordinates of k are in the reciprocal axes of the conventional cell.", "The remaining notes are on the crystal's structure and ground state.", "Without spin–orbit coupling, the gap in r²SCAN+rVV10 of a compound of Pb, Bi or Po can be far wider than the real one, as it is in PbTe and Bi₂Te₃.", "With spin–orbit coupling a gap in r²SCAN+rVV10 is usually too narrow, so it needn't be nearer the real one than the gap without."], "caution": "Some of these results are doubtful; see the notes after them.", "values": {"refractive_index_at_long_wavelengths": 2.84, "electronic_permittivity": 8.05, "refractive_index_at_589_nm": 3.08, "refractive_index_at_589_nm_by_polarisation": {"along a": 3.15, "along b": 3.1, "along c": 2.99}, "birefringence_at_long_wavelengths": 0.112, "birefringence_at_589_nm": 0.154, "abbe_number": 9.1, "onset_of_direct_absorption_at_1_per_μm_eV": 2.87, "onset_above_band_gap_eV": 0.19, "onset_of_direct_absorption_at_10_per_μm_eV": 3.35, "direct_absorption_at_589_nm_per_μm": 0, "efficiency_of_an_ideal_solar_cell_0.5_μm_thick_by_direct_absorption_percent": 5.7}, "structure": {"cell": {"a": 6.697, "b": 3.915, "c": 8.539}, "sites": [["Bi", "4c", 0.244, 0.25, 0.0888], ["S", "4c", 0.0314, 0.25, 0.8259], ["F", "4c", 0.1333, 0.25, 0.4541]], "relaxed_in": "r²SCAN+rVV10", "starting_structure": "a calculated one from the Alexandria database"}, "ground_state": {"method": "r²SCAN+rVV10", "program": "dft", "energy_above_hull_meV_per_atom": 3, "magnetic_order": "none"}, "notes_on_the_results": {"notes": ["Every transition is moved up by 0.44 eV, which makes the least direct gap 2.80 eV, as in HSE06. The band gap in HSE06 is 2.68 eV, and without phonons nothing is absorbed between the two.", "The transition across r²SCAN+rVV10's least direct gap, at a point near k = (0.4, 0, 0.33), is weak: its Kane energy 2|p|²/m is 0.05 eV, as a mean over polarisations (0.09 along a, 0.00 along b and 0.06 along c). The first transition at that point whose mean Kane energy is 1 eV or more lies 0.12 eV higher.", "Some polarisation reaches 1 per μm at 2.84 eV, and at 3.04 eV all of them do, a spread of 0.20 eV. By axis, it is first reached at 2.87 eV along a, 3.04 eV along b and 2.84 eV along c.", "Up to 10 eV, the mean ε₂, smoothed, has a peak of 20 at 4.9 eV.", "Sunlight (AM1.5G) offers 4.2 mA/cm² above the band gap of 2.68 eV, of which a film 500 nm thick on a mirror, with no reflection at its front, absorbs 2.6 by direct transitions. With only the radiative loss of a perfect absorber with that gap, a film's efficiency would be 5.7%.", "Spin–orbit coupling, which is left out, narrows the least direct gap by 0.51 eV, and may move the onsets by as much. The Abbe number would be lower, with the edge so near to blue light. A solar cell's efficiency could be far from this one."]}, "run_times": {"this_property": ["HSE06 single point with band energies (12 atoms, 54 k-points, bands at 11 k-points): 28 s on 16 vCPUs (AMD EPYC).", "r²SCAN+rVV10 single point with independent-particle optics, 2 runs (12 atoms, 90 k-points): 19 s (1 k-point for the optics, 20 empty bands) and 3.7 min (45 empty bands) on 4 vCPUs (AMD EPYC).", "Together these used 23 vCPU-minutes."]}}